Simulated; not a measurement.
{"formula": "Li2Cr2O7·2H2O", "space_group": "Cc", "property": "band gap", "method": {"name": "HSE06, without phonons or spin–orbit coupling, but for the values that name the coupling", "program": "dft", "known_error": "We have no test on chromates, and in our tests on 35 oxides of other early transition metals with wide gaps, HSE06 lay 1.0 eV above the measured edge of absorption on average."}, "notes": ["The chromate ion also absorbs light below this gap, by an excitation within the ion, so the gap is no edge of absorption.", "HSE06's band edges were sought on its k-mesh, at points where the ground state's bands lie at or near their edges, and where its own levels pointed to a narrower gap. So a place that symmetry doesn't fix is usually taken from those bands, and is only rough.", "Coordinates of k are in the reciprocal axes of the conventional cell."], "structure": {"cell": {"a": 12.227, "b": 7.41, "c": 9.177, "beta": 100.2}, "sites": [["Li", "4a", 0, 0.0692, 0], ["Li", "4a", 0.2452, 0.4198, 0.2937], ["Cr", "4a", 0.1752, 0.1489, 0.7724], ["Cr", "4a", 0.3702, 0.186, 0.0387], ["O", "4a", 0.075, 0.193, 0.858], ["O", "4a", 0.1044, 0.3679, 0.3304], ["O", "4a", 0.1362, 0.0073, 0.6421], ["O", "4a", 0.2231, 0.332, 0.7093], ["O", "4a", 0.2859, 0.0546, 0.9002], ["O", "4a", 0.2959, 0.3084, 0.1269], ["O", "4a", 0.3472, 0.3191, 0.4765], ["O", "4a", 0.4504, 0.3164, 0.9617], ["O", "4a", 0.4404, 0.0419, 0.1448], ["H", "4a", 0.0462, 0.4384, 0.27], ["H", "4a", 0.0658, 0.2946, 0.3925], ["H", "4a", 0.3053, 0.3336, 0.5574], ["H", "4a", 0.3419, 0.1907, 0.4542]], "relaxed_in": "r²SCAN", "starting_structure": "a calculated one from the Materials Cloud three-dimensional crystals database, as copied in the data set Massive Atomic Diversity"}, "values": {"band_gap_eV": 4.3, "gap_type": "indirect, but nearly direct", "valence_top_at": "near k = (0, 0.4, 0)", "conduction_bottom_at": "Γ", "least_direct_gap_eV": 4.31, "least_direct_gap_at": "near k = (0, 0.25, 0)", "band_gap_with_spin_orbit_eV": 4.3}, "ground_state": {"method": "r²SCAN", "program": "dft", "energy_above_hull_meV_per_atom": 23, "band_gap_eV": 3.06, "magnetic_order": "none"}, "notes_on_the_results": {"notes": ["Spin–orbit coupling doesn't change the gap in r²SCAN on this structure, and so is taken not to change HSE06's.", "The remaining notes are on the crystal's structure and ground state.", "The crystal lies 23 meV per atom above another structure of this formula, one from the Materials Project in space group C2/c."]}, "run_times": {"this_property": ["HSE06 single point with band energies (34 atoms, 18 k-points, bands at 6 k-points): 39 s on 16 vCPUs (AMD EPYC).", "r²SCAN+SOC single point with band energies (34 atoms, 24 k-points, with a search for the band edges over many further k-points): 82 s on 16 vCPUs (AMD EPYC).", "Together these used 32 vCPU-minutes.", "Of these, the runs added for a study of the band edges with spin–orbit coupling (methods run: r²SCAN+SOC) used 22 vCPU-minutes.", "A calculation may also rest on runs that weren't added for it."]}}